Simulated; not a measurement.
{"what": "The least recoil energy that knocks HfF off a surface, as in sputtering and in the ion step of plasma atomic layer etching", "surface": "aminated monoclinic HfO₂(001), with 3.8 bridging NH₂ and 3.8 bridging OH per nm², then modified (added HF: 6 in the cell, or 5.7 per nm²)", "kick": "It's given to the group HfF, led by its Hf, along the outward normal. All its atoms get the same velocity, whereas a real collision usually hits one. Of a recoil of the Hf alone, only 90% would be the motion of the group as a whole, so its threshold could be quite different.", "series": "Other records change the material, its ending, the modifier, its coverage, the kicked atoms or the angle.", "method": "Born–Oppenheimer molecular dynamics in plane-wave PAW DFT, with r²SCAN in VASP, a cutoff of 400 eV and no dipole correction. It has Γ alone, Gaussian smearing of 0.08 eV, whose free energy it follows, and the PAW files F, H, Hf_pv, N and O.", "search": "The kicked atoms are given one common velocity, and the rest start still, at 0 K. Velocity Verlet moves them on VASP's forces, with no thermostat and a time step that keeps each move under about 0.1 Å. As bonds stretch, the electrons are solved again from spin-polarised starts, and a lower state is taken. A trial near the threshold then goes back to about where that state became the lower. The energy that it still gains is added to the outward motion of the kicked atoms and their ligands. A trial ends once the leading atom has turned back, or has come clear, with whatever it carries, by 2.5 Å more than the covalent radii's sum and at least 4 Å, or by 0.8 Å less once it's over the whole slab and pulled by under 0.2 eV/Å. One that does neither in 1.6 ps or 700 steps, or that nears the slab's next image, counts as not leaving. One that is clear counts as leaving if it has energy to spare. That is its kinetic energy along the normal, less the binding that remains and the numerical drift of the total energy, of which a hot molecule, or one with atoms that weren't kicked, is charged only its rise's share. The binding comes from the slab and the fragment calculated apart, each neutral and as it stands. Kicks are tried until one that takes it off and one that doesn't lie within 6%. That assumes that a stronger kick never does less, which can fail where the atom runs into others or can take them with it. Where that seemed likely, a weaker kick was tried too.", "limits": "This is one site and one direction, and counts only the first flight. What leaves is taken to be neutral, and the electrons stay in their lowest state that was found. Their total spin is free to change, which a real flight may be too quick for, and would then cost more. There are no vibrations, which would spread the threshold, and no spin–orbit coupling, which would lower it for a heavy open-shell atom. It isn't the ion energy at which sputtering begins, since an ion passes on only part of its energy, and that has to be turned outwards.", "check_against_measurements": "Three thresholds in r²SCAN were checked against electron-beam damage. A threshold's largest part is the energy to free an atom, which was checked by 24 elements' cohesive energies, without zero-point or spin–orbit terms. In r²SCAN those are a mean of 0.36 eV (6%) off, and the differences between elements 0.51 eV (25%), of which 94% have the right sign. The three thresholds meet the marks that were set beforehand, and those differences miss theirs, of 20%. Neither check has a surface of this sort, so it's unchecked.", "slab": "Hf₃₂F₆H₃₀N₈O₆₄, over 106 Å². The slab was cut from the bulk crystal, with 4 trilayers, of which the lowest is held. NH₃ was split on it, at places that were sought with the learned potential PET-MAD and ranked in r²SCAN+rVV10. Its back has the same ending, which is held too. The modified layer is the lowest, in r²SCAN+rVV10 in our DFT code, of those that learned potentials proposed after 13,314 trial structures. A plasma leaves a layer that is less ordered, and often thicker. A search found a rearranged form of the unmodified surface that r²SCAN+rVV10 puts 0.52 eV a cell lower, which wasn't used. Its lattice is r²SCAN+rVV10's, from our DFT code. Its free atoms were relaxed in r²SCAN in VASP, to a largest force of 0.03 eV/Å.", "threshold_in_r²SCAN": {"eV": 16.1, "between_eV": [15.92, 16.8], "found": "where the spare energy vanishes, by interpolation", "the_Hf_leaves_just_above_it_as": "HfF₃O"}, "doubts": ["Some of these results are doubtful; see the notes after them."], "the_kicked_atoms": {"about": "In r²SCAN, before the kick. Bonds are judged by distance, up to 1.25 times the covalent radii's sum, but none is counted between a compound's cations, and only one for an H on a non-metal. Bader's charges scatter by about 0.1 e between like atoms.", "kicked_mass_Da": 197.5, "depth_of_the_Hf_under_the_highest_atom_Å": 4.08, "bonds_to_the_rest_Å": {"Hf–O": [1.99, 2.05, 2.17, 2.3], "Hf–F": [2.12, 2.15]}, "bonds_within_the_group_Å": {"Hf–F": [2.02]}, "in_the_way": "Going straight, a kicked Hf would pass 1.57 Å from H 128. They're 3.29 Å apart at rest, and their covalent radii sum to 2.06. So it probably has to squeeze past, and the threshold may not be a measure of its bonds alone.", "Bader_charges_e": {"the_kicked_Hf": 2.68, "the_whole_group": 1.92, "mean_of_the_atoms_that_hold_it": {"F": -0.77, "O": -1.3}}, "the_slab's_gap_on_these_k_points_eV": 4.29}, "frozen_removal_energy": {"about": "The energy to take the kicked atoms far away with every atom frozen, theirs and the slab's, as single points on the r²SCAN structure. The slab and the free atoms are each neutral, and each the lowest that a few starting spins led to. The other methods start from r²SCAN's electronic states, and only rVV10 has long-range dispersion. Nothing relaxes, so it's more than a desorption energy.", "eV": {"r²SCAN": 20.82, "r²SCAN+rVV10": 21.25, "PBEsol": 20.84, "RPBE": 18.19, "HSE06": 20.59}, "the_methods": "agree that it costs energy", "spread_eV": 3.06, "spread_%_of_r²SCAN's": 14.7, "moments_in_r²SCAN_μB": {"free HfF": 1, "the slab that is left": 3.0}}, "trials_in_r²SCAN": [{"kick_eV": 12.3, "outcome": "the Hf turned back", "after_fs": 832, "steps_calculated": 555, "highest_rise_of_the_group's_centre_Å": 6.78, "drift_of_the_total_energy_%_of_the_kick": 10.7}, {"kick_eV": 15.92, "outcome": "HfF₃O comes clear, but would fall back", "after_fs": 394, "steps_calculated": 263, "highest_rise_of_the_group's_centre_Å": 8.32, "kinetic_energy_along_the_normal_eV": 3.45, "binding_that_remains_eV": 3.38, "spare_eV": -0.21, "drift_of_the_total_energy_%_of_the_kick": 5.0}, {"kick_eV": 16.8, "outcome": "HfF₃O leaves", "after_fs": 331, "steps_calculated": 221, "highest_rise_of_the_group's_centre_Å": 7.62, "kinetic_energy_along_the_normal_eV": 4.52, "binding_that_remains_eV": 3.48, "spare_eV": 0.77, "drift_of_the_total_energy_%_of_the_kick": 4.2}, {"kick_eV": 17.76, "outcome": "HfF₃O leaves", "after_fs": 333, "steps_calculated": 222, "highest_rise_of_the_group's_centre_Å": 8.05, "kinetic_energy_along_the_normal_eV": 5.17, "binding_that_remains_eV": 3.32, "spare_eV": 1.55, "drift_of_the_total_energy_%_of_the_kick": 4.2}, {"kick_eV": 21.09, "outcome": "HfF₃O leaves", "after_fs": 332, "steps_calculated": 223, "highest_rise_of_the_group's_centre_Å": 9.25, "kinetic_energy_along_the_normal_eV": 7.43, "binding_that_remains_eV": 2.87, "spare_eV": 4.19, "drift_of_the_total_energy_%_of_the_kick": 3.8}, {"kick_eV": 29.45, "outcome": "HfF₃O and a separate NH₃ leave, counted as one", "after_fs": 251, "steps_calculated": 183, "highest_rise_of_the_group's_centre_Å": 9.17, "kinetic_energy_along_the_normal_eV": 13.41, "binding_that_remains_eV": 3.89, "spare_eV": 9.16, "drift_of_the_total_energy_%_of_the_kick": 2.2}], "the_slowest_flight_that_left": {"about": "In r²SCAN, after the kick of 16.8 eV. The rise, the kinetic energy and the pull are along the normal, for the centre of mass of the kicked atoms with any ligands that hung on them, less any that have broken away. Their moment is that within the PAW spheres, which hold only part of it.", "columns": ["fs", "rise_Å", "kinetic_energy_eV", "the_cell's_potential_energy_eV", "pull_back_eV_per_Å", "moment_μB"], "rows": [[13.3, 0.53, 15.15, 1.46, 4.85, 0.0], [26.8, 1.03, 12.56, 3.01, 5.46, 0.0], [41.8, 1.52, 9.84, 4.49, 5.37, 0.0], [59.8, 2.04, 7.29, 6.5, 4.45, 0.0], [79.3, 2.52, 5.46, 7.51, 2.45, 0.0], [101.8, 3.02, 4.82, 7.84, 0.93, 0.0], [124.3, 3.5, 4.49, 8.19, 0.69, 0.0], [148.3, 4.0, 4.61, 7.52, -1.55, 0.0], [172.3, 4.53, 4.91, 8.25, 0.63, 0.0], [194.8, 5.01, 4.78, 8.4, -0.25, 0.0], [218.8, 5.52, 4.25, 9.34, 2.25, 0.0], [244.3, 6.02, 3.71, 9.41, 1.39, 0.0], [271.3, 6.51, 3.12, 9.42, -0.53, 0.0], [299.8, 7.02, 3.44, 10.02, -0.81, 0.0], [325.3, 7.51, 3.91, 10.14, 0.55, 0.0]], "hardest_pull_eV_per_Å": 5.56, "at_a_rise_of_Å": 1.28, "as_HfF₃O_comes_clear": {"angle_from_the_normal_deg": 7, "kinetic_energy_of_its_sideways_motion_eV": 0.07, "kinetic_energy_of_its_rotation_and_vibration_eV": 0.75, "kinetic_energy_of_the_slab_eV": 1.83, "largest_move_of_an_atom_of_the_slab_Å": 5.75}}, "tests_of_the_method": {"The frozen removal energy in r²SCAN on a shifted 2×2 mesh": {"eV": 20.86, "difference_eV": 0.04, "difference_%": 0.2}}, "structure": {"about": "In Å, with atoms counted from 0.", "cell": [[10.179, 0.0, 0.0], [0.0, 10.368, 0.0], [0.0, 0.0, 28.5]], "symbols": ["H", "H", "H", "H", "H", "H", "H", "H", "N", "N", "N", "N", "O", "O", "O", "O", "H", "H", "H", "H", "O", "O", "O", "O", "Hf", "Hf", "Hf", "Hf", "Hf", "Hf", "Hf", "Hf", "O", "O", "O", "O", "O", "O", "O", "O", "O", "O", "O", "O", "Hf", "Hf", "Hf", "Hf", "O", "O", "O", "O", "O", "O", "O", "O", "Hf", "Hf", "Hf", "Hf", "O", "O", "O", "O", "O", "O", "O", "O", "Hf", "Hf", "Hf", "Hf", "O", "O", "O", "O", "N", "N", "H", "F", "H", "H", "O", "O", "O", "O", "Hf", "Hf", "Hf", "Hf", "O", "O", "O", "O", "O", "O", "O", "O", "Hf", "Hf", "Hf", "Hf", "O", "O", "O", "O", "O", "O", "O", "O", "Hf", "Hf", "Hf", "Hf", "O", "O", "O", "O", "N", "N", "H", "H", "H", "H", "F", "H", "F", "H", "H", "H", "H", "F", "H", "H", "H", "F", "F", "H", "H", "H"], "positions": [[9.374, 1.047, 2.0], [4.287, 6.232, 2.0], [9.374, 6.232, 2.001], [4.284, 1.05, 2.001], [3.101, 7.232, 2.486], [8.188, 2.046, 2.488], [8.187, 7.23, 2.488], [3.098, 2.048, 2.49], [3.769, 6.544, 2.813], [8.857, 1.359, 2.814], [8.856, 6.543, 2.814], [3.767, 1.36, 2.815], [9.518, 9.146, 3.258], [4.428, 9.146, 3.258], [4.429, 3.962, 3.258], [9.518, 3.962, 3.258], [0.519, 5.203, 3.366], [5.608, 0.019, 3.366], [0.518, 0.019, 3.366], [5.607, 5.203, 3.37], [1.146, 5.924, 3.638], [1.145, 0.739, 3.639], [6.234, 0.739, 3.64], [6.234, 5.924, 3.642], [2.993, 4.974, 4.156], [8.082, 4.974, 4.157], [8.082, 10.158, 4.157], [2.992, 10.158, 4.157], [10.161, 2.412, 4.382], [5.071, 7.597, 4.382], [5.071, 2.412, 4.382], [10.16, 7.596, 4.382], [1.775, 3.385, 4.637], [1.775, 8.568, 4.637], [6.864, 8.569, 4.637], [6.864, 3.384, 4.637], [3.574, 6.424, 5.47], [8.664, 1.239, 5.47], [8.663, 6.423, 5.471], [3.574, 1.24, 5.471], [4.034, 9.083, 5.764], [4.033, 3.896, 5.766], [5.873, 1.689, 6.313], [0.785, 1.689, 6.313], [7.55, 2.779, 6.639], [2.46, 2.777, 6.649], [4.708, 5.401, 7.097], [4.706, 0.223, 7.105], [6.414, 4.303, 7.346], [1.323, 4.303, 7.351], [3.128, 6.514, 8.039], [8.214, 6.518, 8.057], [8.709, 9.024, 8.318], [8.703, 3.839, 8.301], [0.349, 0.869, 8.971], [5.432, 0.87, 8.983], [2.073, 4.963, 9.252], [2.061, 10.133, 9.251], [4.274, 2.389, 9.718], [9.356, 2.382, 9.674], [5.99, 3.438, 9.968], [0.888, 3.454, 9.966], [2.703, 6.482, 10.612], [2.678, 1.278, 10.661], [8.253, 9.169, 10.889], [3.197, 9.147, 10.861], [4.968, 6.937, 11.615], [4.952, 1.728, 11.651], [6.772, 2.7, 11.875], [6.702, 7.993, 11.842], [8.856, 0.271, 12.371], [3.717, 0.204, 12.294], [7.905, 3.802, 13.327], [5.568, 9.57, 12.587], [2.158, 6.356, 13.111], [7.194, 6.453, 13.178], [13.641, 7.856, 15.73], [4.492, 11.361, 14.398], [6.199, 10.292, 12.891], [9.758, 0.648, 14.134], [14.022, 7.022, 15.264], [8.102, 3.445, 14.239], [-1.055, 14.267, 5.764], [-1.057, 9.079, 5.766], [0.784, 6.873, 6.312], [-4.306, 6.874, 6.313], [2.46, 7.963, 6.639], [-2.629, 7.961, 6.649], [-0.382, 10.585, 7.097], [-0.384, 5.407, 7.105], [1.324, 9.487, 7.346], [-3.766, 9.487, 7.351], [-1.961, 11.698, 8.039], [3.124, 11.702, 8.057], [3.619, 14.208, 8.318], [3.614, 9.023, 8.301], [-4.741, 6.053, 8.972], [0.343, 6.055, 8.983], [-3.016, 10.147, 9.252], [-3.029, 15.318, 9.251], [-0.816, 7.573, 9.719], [4.267, 7.566, 9.675], [0.9, 8.622, 9.969], [-4.202, 8.638, 9.966], [-2.386, 11.666, 10.611], [-2.412, 6.462, 10.661], [3.163, 14.353, 10.888], [-1.892, 14.331, 10.861], [-0.121, 12.122, 11.614], [-0.137, 6.912, 11.651], [1.683, 7.884, 11.876], [1.613, 13.177, 11.841], [3.766, 5.455, 12.371], [-1.372, 5.388, 12.295], [2.816, 8.987, 13.327], [0.479, 14.754, 12.587], [-2.932, 11.54, 13.111], [2.104, 11.637, 13.177], [8.511, 13.018, 15.728], [-0.596, 16.543, 14.399], [-1.016, 17.466, 14.522], [9.15, 13.33, 16.455], [1.11, 15.476, 12.891], [1.37, 11.162, 13.612], [4.667, 5.829, 14.134], [-0.911, 15.948, 15.162], [0.397, 9.407, 12.433], [0.423, 16.631, 14.437], [8.942, 12.207, 15.266], [3.019, 8.632, 14.239], [7.67, 12.689, 16.195], [7.995, -1.459, 13.322], [12.83, 7.563, 16.27], [4.075, 12.286, 14.516], [14.342, 8.17, 16.396], [5.486, 4.223, 12.432], [2.906, 3.724, 13.321], [6.46, 5.977, 13.612], [14.352, 10.769, 15.162], [-4.668, 11.446, 14.436]], "held_atoms": [0, 1, 2, 3, 4, 5, 6, 7, 8, 9, 10, 11, 12, 13, 14, 15, 16, 17, 18, 19, 20, 21, 22, 23, 24, 25, 26, 27, 28, 29, 30, 31, 32, 33, 34, 35, 36, 37, 38, 39], "kicked_atoms": [70, 79], "direction_of_the_kick": [0, 0, 1], "moves_of_over_0.2_Å_by_the_end_of_the_trial_at_16.8_eV": {"O 62": [-0.14, 0.15, -0.15], "O 67": [0.14, -0.3, 0.01], "Hf 68": [-0.09, -0.12, -0.16], "Hf 70": [0.32, 0.33, 7.68], "O 72": [0.0, -0.28, -0.06], "O 73": [-0.13, -0.46, 0.41], "O 74": [0.15, -0.13, -0.06], "O 75": [0.2, 0.19, 0.02], "N 76": [-0.64, 0.33, 0.49], "N 77": [-0.15, -0.27, 0.13], "H 78": [-1.07, -1.72, 0.85], "F 79": [-1.82, 0.85, 7.08], "H 80": [-1.3, 0.19, 0.85], "H 81": [-0.31, 0.04, -0.01], "O 102": [-0.17, 0.15, 0.27], "O 108": [-0.01, 0.21, 0.0], "Hf 110": [-0.1, -0.19, 0.02], "Hf 112": [0.21, -0.15, 0.17], "Hf 113": [0.05, -0.2, 0.11], "O 114": [-0.45, -0.07, 0.08], "O 116": [1.79, 0.22, 5.26], "N 118": [-1.18, 3.31, 1.34], "N 119": [-0.01, -0.6, 0.25], "H 120": [1.03, -0.71, 0.04], "H 121": [-2.73, 2.69, 0.26], "H 123": [0.52, 0.29, 0.36], "F 124": [0.17, 0.16, 0.05], "H 125": [-0.35, 0.21, 0.26], "F 126": [0.47, 1.33, 7.74], "H 127": [-0.42, -1.45, 0.53], "H 128": [-1.79, 4.88, 2.46], "H 129": [-0.4, -0.07, 0.06], "H 130": [0.04, 2.86, 1.42], "F 131": [0.08, 0.54, 7.19], "H 132": [-0.51, 1.06, 0.57], "H 133": [0.08, -0.19, -0.07], "H 134": [-0.46, -0.03, 0.34], "F 135": [0.0, -0.33, 0.41], "H 137": [0.42, 0.47, 0.39], "H 138": [-0.28, 0.02, 0.24], "H 139": [-0.17, -0.45, 0.24]}}, "notes_on_the_results": {"doubts": ["At 16.8 eV, HfF₃O came clear with no moment, though it has an odd number of electrons when neutral. So it's probably an ion there, and the binding that remains, 3.48 eV (21% of the kick), includes the cost of making it neutral. As an ion, it may leave after a weaker kick."]}, "run_times": ["r²SCAN relaxation in VASP (140 atoms): 782 s on 32 vCPUs (Intel Xeon).", "single point in VASP (r²SCAN), 9 runs (131 to 140 atoms): 99 to 1,408 s each on 32 vCPUs (AMD EPYC, Intel Xeon).", "single points of a free atom or molecule in VASP, in several spin states (r²SCAN), 6 runs (2 to 9 atoms): 115 to 638 s each on 16 vCPUs (AMD EPYC, Intel Xeon).", "a leg of a r²SCAN trajectory in VASP, 22 runs (140 atoms): 1,116 to 4,965 s each on 32 vCPUs (AMD EPYC, Intel Xeon).", "single points in VASP (r²SCAN, r²SCAN+rVV10, PBEsol, RPBE), 2 runs (138 to 140 atoms): 431 to 703 s each on 32 vCPUs (AMD EPYC, Intel Xeon).", "single points of a free atom or molecule in VASP, in several spin states (r²SCAN, r²SCAN+rVV10, PBEsol, RPBE) (2 atoms): 149 s on 16 vCPUs (Intel Xeon).", "r²SCAN single point in VASP, with Bader's charges by critic2 (140 atoms): 158 s on 32 vCPUs (Intel Xeon).", "single points in VASP (r²SCAN, HSE06), 2 runs (138 to 140 atoms): 860 to 3,510 s each on 32 vCPUs (AMD EPYC, Intel Xeon).", "single points of a free atom or molecule in VASP, in several spin states (r²SCAN, HSE06) (2 atoms): 161 s on 16 vCPUs (Intel Xeon)."]}